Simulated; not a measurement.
{"formula": "LiTlF4", "space_group": "I4_1/a", "property": "refractive index and optical absorption", "method": {"name": "r²SCAN by independent particles, moved to HSE06's gap, without excitons, local fields, phonons or spin–orbit coupling", "program": "dft", "known_error": "In our tests on 54 crystals with direct gaps over 1.2 eV, it missed the refractive index measured below the gap by 3% on average, while Abbe numbers were about a quarter too high, and absorption near the edge was often only half the measured."}, "notes": ["If p, d or f levels of Tl form a band edge, spin–orbit coupling mixes them, which can shrink the spread between polarisations.", "The onsets rest on HSE06's gap, which is too narrow in such halides, and leave out excitons, which lower a real edge and so take back part of that error. In our tests on five, that gap lay from 1.5 eV under the measured edge of absorption to 0.3 above it.", "The remaining notes are on the crystal's structure and ground state.", "The gap of a halide in r²SCAN is typically 25 to 35% too narrow, by our tests."], "values": {"refractive_index_at_long_wavelengths": 1.62, "electronic_permittivity": 2.63, "refractive_index_at_589_nm": 1.64, "refractive_index_at_589_nm_by_polarisation": {"across c": 1.63, "along c": 1.67}, "birefringence_at_long_wavelengths": 0.029, "birefringence_at_589_nm": 0.032, "abbe_number": 39, "onset_of_direct_absorption_at_1_per_μm_eV": 4.96, "onset_above_band_gap_eV": 0.21, "onset_of_direct_absorption_at_10_per_μm_eV": 5.39, "direct_absorption_at_589_nm_per_μm": 0, "efficiency_of_an_ideal_solar_cell_0.5_μm_thick_by_direct_absorption_percent": 0.0}, "structure": {"origin_choice": 2, "cell": {"a": 5.149, "c": 10.648}, "sites": [["Li", "4a", 0, 0.25, 0.125], ["Tl", "4b", 0, 0.25, 0.625], ["F", "16f", 0.1682, 0.0263, 0.7932]], "relaxed_in": "r²SCAN", "starting_structure": "a calculated one, made by putting other elements into a structure from the Materials Project or the Crystallography Open Database and relaxing it with the learned potential PET-OMat"}, "ground_state": {"method": "r²SCAN", "program": "dft", "energy_above_hull_meV_per_atom": 0, "magnetic_order": "none"}, "notes_on_the_results": {"notes": ["Every transition is moved up by 1.38 eV, which makes the least direct gap 4.95 eV, as in HSE06. The band gap in HSE06 is 4.75 eV, and without phonons nothing is absorbed between the two.", "The transition across r²SCAN's least direct gap, at Γ, is allowed: its Kane energy 2|p|²/m is 1.59 eV, as a mean over polarisations (2.4 across c and 0.00 along c). That is summed over the 2 transitions within about 0.03 eV of the lowest.", "Some polarisation reaches 1 per μm at 4.95 eV, and at 5.08 eV all of them do, a spread of 0.13 eV. By axis, it is first reached at 4.95 eV across c and 5.08 eV along c.", "Up to 12 eV, the mean ε₂, smoothed by 0.1 eV, has peaks of 1.7 at 6.4 eV, 2.0 at 8.2 eV and 2.0 at 9.6 eV."]}, "run_times": {"this_property": ["HSE06 single point with band energies (12 atoms, 32 k-points, bands at 4 k-points): 10 s on 16 vCPUs (AMD EPYC).", "r²SCAN single point with independent-particle optics (12 atoms, 128 k-points, 77 bands, k·p interpolation between the k-points): 18 s on 4 vCPUs (AMD EPYC).", "r²SCAN single point with independent-particle optics (12 atoms, 128 k-points, 1 k-point for the optics, 20 empty bands): 6 s on 4 vCPUs (AMD EPYC).", "Together these used 4.3 vCPU-minutes."]}}